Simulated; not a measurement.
{"material": "CuAu(101) on NbB(111) (CrB structure)", "family": "metal films on borides", "design": {"metal": "CuAu(101)", "substrate": "NbB(111)"}, "interface": "CuAu(101) on NbB(111) (CrB structure)", "metal_structure": "L1₀", "model": "A clean film on a clean face, at 0 K. It is strained to a common cell with at least six of its atoms to a layer, and never to a smaller one or a multiple of that, even where the two lattices match, so it usually meets the face at many different sites. The work of adhesion is the work to part them, or twice the metal's surface energy if that is less. The contact angle follows from it by the Young–Dupré equation.", "method": "r²SCAN+rVV10 with PAW at 450 eV, in the DFT code. The learned potential PET-MAD searched for the face's reconstruction and the film's placing, and DFT relaxed the lowest that it found, with the ceramic's lower half held and the film's outer layers rigid. There is no dipole correction. Each material's crystal and surface energy, and an insulator's band edges, were calculated once beforehand, and aren't among this design's timed runs.", "check_against_measurements": {"summary": "The work of adhesion was compared with published wetting, mostly read at second hand (Samsonov 1973, Passerone 2006 and 2007, and others). Nearly all is of liquid drops, whose works were divided by 0.78, the median ratio of the liquids' measured tensions to the calculated surface energies. On 18 pairs, changes were 1.21 J/m² off, against 1.36 for predicting none. All 18 were calculated to wet fully, though 13 were measured at over 90°, perhaps on oxidised faces. Each value is then twice the metal's surface energy, whatever the substrate. With one disputed pair, Cu on TiB₂, the method is no better than predicting no change. The height is unchecked. Those pairs are all on TiB₂, ZrB₂ and HfB₂, so the other borides are unchecked, as are films of Sb, Bi and compounds.", "properties": {"work of adhesion": {"bar": "missed, with an error in a change of 1.21 J/m² where at most 0.45 was allowed, and 55% of signs right where 80% were needed", "least_change_taken_as_resolved": "1.3 J/m²"}}}, "warnings": ["The film is perfectly ordered, and none of its elements is let gather at a face. Its contact angle is only formal."], "caution": "Some of these results are doubtful; see the notes after them.", "work_of_adhesion_J_per_m2": 2.81, "work_to_part_J_per_m2": 3.16, "work_to_part_before_sides_relax_J_per_m2": 3.95, "work_to_part_by_PET_MAD_J_per_m2": 2.75, "given_back_as_sides_relax_J_per_m2": {"film": 0.7, "ceramic": 0.09}, "contact_angle_degrees": 0, "metal_surface_energy_J_per_m2": 1.41, "ceramic_surface_energy_mean_of_both_faces_J_per_m2": 3.44, "first_layer_above_highest_ceramic_atom_angstrom": 1.93, "first_layer_to_nearest_ceramic_atom": {"Au–B": {"least_angstrom": 2.4, "mean_angstrom": 3.09, "film_atoms": 5, "film_atoms_near_the_least": 1, "near_means_within_angstrom": 0.35}, "Au–Nb": {"least_angstrom": 2.74, "mean_angstrom": 2.83, "film_atoms": 5, "film_atoms_near_the_least": 5, "near_means_within_angstrom": 0.35}, "Cu–B": {"least_angstrom": 2.05, "mean_angstrom": 2.14, "film_atoms": 5, "film_atoms_near_the_least": 5, "near_means_within_angstrom": 0.35}, "Cu–Nb": {"least_angstrom": 2.66, "mean_angstrom": 2.74, "film_atoms": 5, "film_atoms_near_the_least": 5, "near_means_within_angstrom": 0.35}}, "in_the_top_angstrom_of_a_cell_of_the_bare_face": "2 B and 2 Nb", "area_angstrom2": 61.8, "film_principal_strains": [0.0047, -0.0469], "angle_as_laid_between_film_shortest_in_plane_bond_and_face_shortest_repeat_degrees": 19.7, "k_mesh": [4, 3, 1], "crystals": ["NbB is indexed in Cmcm, with a = 3.293 Å, b = 8.729 Å, c = 3.163 Å, as DFT relaxed it. It started from the Crystallography Open Database's entry 1511254, which PET-MAD relaxed first.", "CuAu is indexed in P4/mmm, with a = 2.845 Å, c = 3.533 Å, as DFT relaxed it. It started from the Crystallography Open Database's entry 9004223, which PET-MAD relaxed first."], "structure_relaxed_by_PET_MAD": {"cell_angstrom": [[-5.827, -4.416, 0.0], [2.34, -8.831, 0.0], [0.0, 0.0, 27.379]], "elements": ["B", "B", "B", "Nb", "Nb", "Nb", "Nb", "Nb", "Nb", "B", "B", "B", "B", "B", "B", "Nb", "Nb", "Nb", "Nb", "Nb", "Nb", "B", "B", "B", "B", "B", "B", "Nb", "Nb", "Nb", "Nb", "Nb", "Nb", "B", "B", "B", "B", "B", "B", "Nb", "Nb", "Nb", "Nb", "Nb", "Nb", "B", "B", "B", "Cu", "Cu", "Cu", "Cu", "Cu", "Au", "Au", "Au", "Au", "Au", "Cu", "Cu", "Cu", "Cu", "Cu", "Au", "Au", "Au", "Au", "Au", "Cu", "Cu", "Cu", "Cu", "Cu", "Au", "Au", "Au", "Au", "Au", "Cu", "Cu", "Cu", "Cu", "Cu", "Au", "Au", "Au", "Au", "Au"], "positions_angstrom": [[0.075, -0.478, 5.5], [-2.25, -9.309, 5.5], [-1.087, -4.894, 5.5], [-2.317, -6.939, 5.596], [-1.155, -2.523, 5.596], [-3.479, -11.354, 5.596], [-4.621, -8.679, 6.088], [-3.458, -4.263, 6.088], [0.044, -8.679, 6.088], [-4.763, -6.29, 6.096], [-1.26, -10.705, 6.096], [-0.098, -6.29, 6.096], [0.095, -2.763, 7.583], [-2.23, -11.595, 7.583], [-1.067, -7.179, 7.583], [-0.025, -0.367, 7.799], [-2.349, -9.198, 7.799], [-1.187, -4.783, 7.799], [-3.477, -6.543, 8.24], [-2.315, -2.128, 8.24], [1.188, -6.543, 8.24], [1.059, -4.148, 8.431], [-3.606, -4.148, 8.431], [-0.103, -8.564, 8.431], [-4.55, -5.046, 9.829], [-1.052, -9.463, 9.828], [0.115, -5.046, 9.854], [-0.019, -2.654, 10.031], [-2.348, -11.485, 10.023], [-1.182, -7.066, 10.03], [-3.459, -8.833, 10.449], [-2.297, -4.419, 10.462], [1.205, -8.83, 10.442], [-3.588, -6.424, 10.665], [-2.435, -2.021, 10.651], [1.075, -6.42, 10.685], [-4.52, -7.332, 12.008], [-3.37, -2.912, 12.032], [0.129, -7.324, 12.021], [-4.691, -4.948, 12.214], [-1.184, -9.388, 12.213], [-0.028, -4.944, 12.286], [-2.305, -6.69, 12.692], [-1.18, -2.264, 12.662], [-3.484, -11.112, 12.734], [-3.532, -8.713, 12.731], [-2.415, -4.26, 12.808], [1.134, -8.716, 12.723], [-2.5, -8.868, 14.528], [-3.738, -13.541, 14.584], [-7.073, -8.385, 14.708], [-5.926, -12.114, 14.112], [-7.063, -17.859, 14.671], [-2.393, -15.898, 14.389], [-4.956, -9.932, 15.028], [-6.005, -14.632, 14.976], [-7.792, -10.904, 15.419], [-2.584, -11.366, 15.324], [-3.521, -6.525, 17.441], [-3.801, -10.892, 17.486], [-3.944, -15.367, 16.47], [-6.392, -10.904, 17.491], [-6.785, -15.374, 17.434], [-5.046, -8.608, 17.418], [-5.233, -13.231, 17.358], [-5.491, -17.544, 17.282], [-8.038, -13.159, 17.239], [-2.498, -13.245, 17.341], [-3.619, -9.114, 19.663], [-3.848, -13.53, 19.663], [-6.418, -9.114, 19.663], [-6.647, -13.53, 19.663], [-6.876, -17.946, 19.663], [-4.904, -6.907, 19.663], [-5.133, -11.322, 19.663], [-5.362, -15.738, 19.663], [-7.932, -11.322, 19.663], [-2.334, -11.322, 19.663], [-3.528, -7.377, 21.879], [-3.758, -11.793, 21.879], [-3.987, -16.208, 21.879], [-6.557, -11.793, 21.879], [-6.786, -16.208, 21.879], [-5.043, -9.585, 21.879], [-5.272, -14.0, 21.879], [-7.842, -9.585, 21.879], [-8.071, -14.0, 21.879], [-2.473, -14.0, 21.879]]}, "structure_relaxed_by_DFT": {"cell_angstrom": [[-5.827, -4.416, 0.0], [2.34, -8.831, 0.0], [0.0, 0.0, 27.379]], "elements": ["B", "B", "B", "Nb", "Nb", "Nb", "Nb", "Nb", "Nb", "B", "B", "B", "B", "B", "B", "Nb", "Nb", "Nb", "Nb", "Nb", "Nb", "B", "B", "B", "B", "B", "B", "Nb", "Nb", "Nb", "Nb", "Nb", "Nb", "B", "B", "B", "B", "B", "B", "Nb", "Nb", "Nb", "Nb", "Nb", "Nb", "B", "B", "B", "Cu", "Cu", "Cu", "Cu", "Cu", "Au", "Au", "Au", "Au", "Au", "Cu", "Cu", "Cu", "Cu", "Cu", "Au", "Au", "Au", "Au", "Au", "Cu", "Cu", "Cu", "Cu", "Cu", "Au", "Au", "Au", "Au", "Au", "Cu", "Cu", "Cu", "Cu", "Cu", "Au", "Au", "Au", "Au", "Au"], "positions_angstrom": [[0.075, -0.478, 5.5], [-2.25, -9.309, 5.5], [-1.087, -4.894, 5.5], [-2.317, -6.939, 5.596], [-1.155, -2.523, 5.596], [-3.479, -11.354, 5.596], [-4.621, -8.679, 6.088], [-3.458, -4.263, 6.088], [0.044, -8.679, 6.088], [-4.763, -6.29, 6.096], [-1.26, -10.705, 6.096], [-0.098, -6.29, 6.096], [0.095, -2.763, 7.583], [-2.23, -11.595, 7.583], [-1.067, -7.179, 7.583], [-0.025, -0.367, 7.799], [-2.349, -9.198, 7.799], [-1.187, -4.783, 7.799], [-3.477, -6.543, 8.24], [-2.315, -2.128, 8.24], [1.188, -6.543, 8.24], [1.059, -4.148, 8.431], [-3.606, -4.148, 8.431], [-0.103, -8.564, 8.431], [-4.557, -5.038, 9.813], [-1.058, -9.456, 9.803], [0.103, -5.038, 9.833], [-0.03, -2.644, 10.015], [-2.358, -11.474, 9.999], [-1.194, -7.057, 10.008], [-3.476, -8.814, 10.436], [-2.312, -4.394, 10.455], [1.188, -8.809, 10.432], [-3.602, -6.41, 10.641], [-2.448, -2.004, 10.624], [1.059, -6.407, 10.652], [-4.532, -7.309, 11.999], [-3.395, -2.891, 12.017], [0.117, -7.31, 11.992], [-4.699, -4.913, 12.184], [-1.194, -9.359, 12.166], [-0.03, -4.926, 12.238], [-2.328, -6.656, 12.667], [-1.2, -2.236, 12.65], [-3.481, -11.079, 12.685], [-3.547, -8.679, 12.722], [-2.45, -4.233, 12.814], [1.124, -8.692, 12.713], [-2.554, -8.845, 14.513], [-3.762, -13.532, 14.565], [-7.095, -8.387, 14.664], [-5.917, -12.085, 14.064], [-7.087, -17.895, 14.676], [-2.415, -15.89, 14.374], [-4.984, -9.926, 15.007], [-6.057, -14.564, 14.948], [-7.768, -10.902, 15.386], [-2.586, -11.362, 15.26], [-3.523, -6.496, 17.375], [-3.79, -10.852, 17.421], [-3.992, -15.362, 16.388], [-6.36, -10.866, 17.426], [-6.778, -15.354, 17.372], [-5.043, -8.557, 17.351], [-5.223, -13.213, 17.313], [-5.497, -17.534, 17.232], [-8.029, -13.132, 17.202], [-2.501, -13.226, 17.27], [-3.614, -9.126, 19.572], [-3.844, -13.541, 19.572], [-6.414, -9.126, 19.572], [-6.643, -13.541, 19.572], [-6.872, -17.957, 19.572], [-4.899, -6.918, 19.572], [-5.129, -11.334, 19.572], [-5.358, -15.749, 19.572], [-7.928, -11.334, 19.572], [-2.33, -11.334, 19.572], [-3.524, -7.388, 21.788], [-3.754, -11.804, 21.788], [-3.983, -16.22, 21.788], [-6.553, -11.804, 21.788], [-6.782, -16.22, 21.788], [-5.038, -9.596, 21.788], [-5.268, -14.012, 21.788], [-7.838, -9.596, 21.788], [-8.067, -14.012, 21.788], [-2.469, -14.012, 21.788]]}, "work_of_adhesion_is_capped": "The calculated work to part is larger than the metal's own work of cohesion, so the work of adhesion is the latter. The work to part is the interface's, and a margin of under about 0.1 J/m² doesn't settle which would break first.", "notes_on_the_results": {"warnings": ["The first layer's atoms have moved sideways against one another by 0.8 Å in rms, so that layer has turned or rearranged under the rest of the film, and the results are for that structure. In PET-MAD this placing takes 2.75 J/m² to part, against a median of 2.75 for all 16.", "The first layer has been pulled out of shape. For 1 of its 5 Cu, the nearest atom of the film's other layers is 3.51 Å away, against 2.65 Å as it was laid. Parting the film just behind that layer wasn't calculated.", "Relaxed from where they part, the two sides would give 3.39 J/m². The work to part is less, since a side lies lower when it's relaxed as it was first made."]}, "run_times": ["search of a film's placings with PET-MAD (88 atoms): 130 s on 16 vCPUs (AMD EPYC).", "r²SCAN+rVV10 relaxation of a slab, 5 runs (40 to 88 atoms): 44 to 989 s each on 16 vCPUs (AMD EPYC, Intel Xeon)."]}